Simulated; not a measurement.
{"material": "HfO2 with Al on 6.25% of the cation sites and W on 3.12% of the cation sites, stress-free", "series": ["Fluorite oxides with 2 Al on cation sites and 1 W on cation sites, in a cell of 32 formula units, stress-free: the host changes", "HfO2 with 2 X on cation sites and 1 W on cation sites, in a cell of 32 formula units, stress-free: the element X changes", "HfO2 with 2n Al on cation sites and n W on cation sites, in a cell of 32 formula units, stress-free: the number n changes"], "method": "Plane-wave PAW DFT in our DFT code, with static nuclei, in a neutral periodic cell of 32 formula units, Hf29Al2WO64. Structures were searched with the learned potential PET-MAD, which also proposed the steps, and relaxed on r²SCAN+rVV10's forces at the k-point (¼, ¼, ¼). Values in r²SCAN, PBEsol and LDA are each relaxed again in that functional, on its own lattice, and HSE06's are single points on the r²SCAN+rVV10 structures. Energies, gaps and charges are taken on four k-points that include Γ, after a search for lower electronic states, which also tries spin in the main method, and in the others if the gap is narrow. A gap is between the last filled and the first empty level there, a defect's included. The smooth cutoff is centred at 570 eV, or 510 eV in HSE06. The cell's edges are free and its angles held. The polar phase's long axis is a, its polar and spacer layers alternate along b, and its polar axis is c. Space groups are those of the pure oxides. The starting state was tested for a plateau by relaxing its atoms further, towards 0.001 eV/Å, and then its cell if they moved, and any fall of over 0.5 meV per formula unit was kept. The reversed states and any minimum on a route weren't tested so. The cations are in one fixed quasi-random arrangement. Coordinations are Hoppe's effective ones, with their weighted bond lengths. The dopants' and vacancies' sites aren't searched again in the reversed state, so it can differ in energy. Uniform reversal is a climbing elastic band on which the rows of anions along c are held in step, as is the ions' net shift along a and b. The atoms are otherwise free. A barrier is its top over the starting state. That top wasn't tested for a second unstable direction, so a lower way may lie beside it. The polarisation is half the charge that a reversal moves along c, by Berry phases. Those phases, and the images' and the reversed state's energies, are at (¼, ¼, ¼). The steepest slope is the field along c at which the band's own path would run downhill throughout. Nothing is relaxed in a field, so it only estimates the intrinsic coercive field. Real films switch by nuclei and moving walls, at lower fields. The free path holds no atoms, and its barrier depends on the cell's size. It was searched with PET-MAD, on which its way between the saddles rests. The other methods have only the saddle that is highest in the main one.", "known_errors": ["The checks against measurements give mean differences, for r²SCAN+rVV10 unless another method is named. Our marks were set beforehand. A value's is in brackets, and changes between compositions or stresses have to be within 50% of their size, with 80% going the right way.", "The polarisation by the tetragonal route, against spontaneous ones inferred from Y-doped HfO2 films: 12% off on 3 values (mark 20%). This met our marks.", "That polarisation, against √3 times the remanent one of (111) HfO2 films with Ce, Y or Zr: 2.1 times as large on 5 values (mark 20%); the changes are 46% off; 2 of 2 go the right way. This missed our marks. A remanent value counts only the part of a film that is polar and switches.", "The steepest slope of a uniform reversal's energy against its polarisation, on the route where it's least, against the coercive fields along c of (111) HfO2 films with Ce, Y or Zr: 7.7 times as large on 5 values (mark 50%). This missed our marks. Films switch by nuclei and moving walls.", "Barriers have no measured values. Other dopants weren't checked, nor the effects of vacancies or strain.", "VASP's r²SCAN+rVV10 differs by 4% on 22 barriers (of 74 meV per formula unit on average).", "In undoped crystals, on 24 barriers (of 106 meV per formula unit on average), the differences from the RPA are 5% for r²SCAN+rVV10, 7% for r²SCAN, 5% for PBEsol, 9% for LDA and 12% for HSE06.", "The free path is searched twice, the second time harder, and the lower sound one is kept. ", "Our DFT code warns that the Berry phases' mesh is coarse, but 2×2×4 k-points changed 15 polarisations by 0.3% at most.", "Another quasi-random arrangement of the dopants changed 48 uniform barriers by 11% on average, and 37 meV per formula unit at most."], "starting_state": {"r²SCAN+rVV10": {"a_b_c_A": [5.237, 4.983, 5.024], "volume_per_cation_site_A3": 32.78, "by_element": {"Al": {"coordination": 5.6, "bond_A": 1.963, "bader_charge_e": 2.6}, "Hf": {"coordination": 6.6, "bond_A": 2.124, "bader_charge_e": 2.73}, "W": {"coordination": 5.9, "bond_A": 1.942, "bader_charge_e": 3.14}, "O": {"coordination": 3.3, "bond_A": 2.103, "bader_charge_e": -1.37}}, "mean_anion_shifts_from_fluorite_A": {"tetragonal_along_a": 0.373, "polar_along_c": 0.255, "antipolar_along_c": 0.281}}, "gap_eV": {"r²SCAN+rVV10": 2.94, "HSE06": 4.01}}, "uniform_reversal": {"by the tetragonal structure": {"motion": "The threefold oxygens go back through their fluorite sites, and the same layers end polar.", "barrier_meV_per_formula_unit": {"r²SCAN+rVV10": 46.1, "r²SCAN": 39.7, "PBEsol": 47.2, "LDA": 49.6, "HSE06": 35.9}, "polarisation_uC_per_cm2": {"r²SCAN+rVV10": 48.7, "r²SCAN": 45.5, "PBEsol": 49.3, "LDA": 52.6}, "steepest_slope_as_a_field_there_and_back_MV_per_cm": {"r²SCAN+rVV10": [11.1, 11.7], "r²SCAN": [10.1, 9.8], "PBEsol": [10.4, 12.2], "LDA": [10.4, 13.4]}, "reversed_state's_energy_meV_per_formula_unit": {"r²SCAN+rVV10": 9.8, "r²SCAN": 9.9, "PBEsol": 9.2, "LDA": 9.3}, "r²SCAN+rVV10": {"tetragonal_minimum": "a distorted one, in which only 55% of the Hf and Zr that could have eight bonds keep them", "anions'_mean_travel_against_the_cations_A": 0.513, "effective_charge_of_an_anion_over_that_travel_e": -1.94, "images": {"charge_switched_uC_per_cm2": [0.0, 8.2, 15.9, 22.1, 26.5, 36.1, 44.8, 50.6, 60.0, 70.9, 80.6, 89.5, 97.4], "energy_meV_per_formula_unit": [0.0, 6.3, 18.2, 26.5, 27.9, 22.3, 17.4, 28.8, 40.8, 46.4, 40.5, 20.8, 9.8], "largest_force_left_eV_per_A": 0.06}}, "top": {"r²SCAN+rVV10": {"a_b_c_A": [5.253, 5.027, 5.031], "volume_per_cation_site_A3": 33.21, "by_element": {"Al": {"coordination": 4.0, "bond_A": 1.835, "bader_charge_e": 2.59}, "Hf": {"coordination": 6.2, "bond_A": 2.11, "bader_charge_e": 2.73}, "W": {"coordination": 5.0, "bond_A": 1.9, "bader_charge_e": 3.11}, "O": {"coordination": 2.9, "bond_A": 2.079, "bader_charge_e": -1.37}}, "mean_anion_shifts_from_fluorite_A": {"tetragonal_along_a": 0.361, "polar_along_c": -0.115, "antipolar_along_c": -0.117}}, "gap_eV": {"r²SCAN+rVV10": 3.17, "HSE06": 4.23}}}, "with the layers changing roles": {"motion": "The spacer layers turn polar as the polar ones turn into spacers. Halfway is the Pbcn structure, or the tetragonal one where the antipolar shift vanishes.", "barrier_meV_per_formula_unit": {"r²SCAN+rVV10": 44.4, "PBEsol": 49.2, "HSE06": 11.7}, "HSE06_along_the_band": {"about": "The r²SCAN+rVV10 top is image 4, where the start is 0. HSE06 was run on each inner image whose r²SCAN+rVV10 energy over the start is positive and exceeds 80% of HSE06's at that top, and its highest counts as its top. Its own path wasn't relaxed.", "energy_by_image_meV_per_formula_unit": {"1": 0.9, "2": 8.5, "3": 11.7, "4": 7.0, "5": -11.6, "6": -27.2, "8": -5.5, "9": 6.9, "10": 11.2, "11": 5.9, "the band's end": 5.7}}, "polarisation_uC_per_cm2": {"r²SCAN+rVV10": 45.8, "r²SCAN": 42.2, "PBEsol": 48.7, "LDA": 52.3}, "steepest_slope_as_a_field_there_and_back_MV_per_cm": {"r²SCAN+rVV10": [9.1, 10.4], "r²SCAN": [12.3, 16.1], "PBEsol": [10.2, 12.2], "LDA": [14.4, 13.5]}, "reversed_state's_energy_meV_per_formula_unit": {"r²SCAN+rVV10": 10.4, "r²SCAN": 6.6, "PBEsol": 10.1, "LDA": 10.3}, "antipolar_shift_near_halfway_A": {"r²SCAN+rVV10": 0.38, "r²SCAN": 0.37, "PBEsol": 0.38, "LDA": 0.37}, "r²SCAN+rVV10": {"anions'_mean_travel_against_the_cations_A": 0.485, "effective_charge_of_an_anion_over_that_travel_e": -1.93, "images": {"charge_switched_uC_per_cm2": [0.0, 9.5, 19.8, 28.4, 34.6, 45.8, 51.3, 56.7, 62.6, 72.7, 82.7, 91.6], "energy_meV_per_formula_unit": [0.0, 9.1, 27.4, 40.8, 44.5, 37.2, 28.8, 31.3, 40.2, 44.1, 35.6, 19.2, 10.4], "largest_force_left_eV_per_A": 0.06}}, "top": {"r²SCAN+rVV10": {"a_b_c_A": [5.486, 4.952, 5.089], "volume_per_cation_site_A3": 34.57, "by_element": {"Al": {"coordination": 5.8, "bond_A": 1.944, "bader_charge_e": 2.6}, "Hf": {"coordination": 5.8, "bond_A": 2.083, "bader_charge_e": 2.73}, "W": {"coordination": 5.6, "bond_A": 1.903, "bader_charge_e": 3.18}, "O": {"coordination": 2.8, "bond_A": 2.062, "bader_charge_e": -1.37}}, "mean_anion_shifts_from_fluorite_A": {"tetragonal_along_a": 0.491, "polar_along_c": 0.082, "antipolar_along_c": 0.32}}, "gap_eV": {"r²SCAN+rVV10": 3.23, "HSE06": 4.29}}}, "across the cation planes": {"motion": "The threefold oxygens go on through a plane of cations, by the Pbcm structure. That moves charge the opposite way to the other two routes.", "barrier_meV_per_formula_unit": {"r²SCAN+rVV10": 165.9, "r²SCAN": 175.0, "PBEsol": 164.1, "LDA": 159.0, "HSE06": 195.6}, "polarisation_uC_per_cm2": {"r²SCAN+rVV10": 77.0, "r²SCAN": 79.7, "PBEsol": 74.2, "LDA": 72.8}, "steepest_slope_as_a_field_there_and_back_MV_per_cm": {"r²SCAN+rVV10": [16.4, 16.8], "r²SCAN": [17.4, 16.3], "PBEsol": [17.0, 15.5], "LDA": [17.4, 15.5]}, "reversed_state's_energy_meV_per_formula_unit": {"r²SCAN+rVV10": 10.4, "r²SCAN": 6.6, "PBEsol": 10.3, "LDA": 10.5}, "r²SCAN+rVV10": {"anions'_mean_travel_against_the_cations_A": 0.772, "effective_charge_of_an_anion_over_that_travel_e": -2.04, "images": {"charge_switched_uC_per_cm2": [0.0, 8.6, 21.2, 36.6, 54.3, 74.1, 98.0, 118.1, 133.7, 146.3, 154.0], "energy_meV_per_formula_unit": [0.0, 10.2, 47.1, 98.6, 146.9, 166.0, 141.8, 96.7, 50.4, 10.4], "largest_force_left_eV_per_A": 0.06}}, "top": {"r²SCAN+rVV10": {"a_b_c_A": [5.23, 4.926, 4.958], "volume_per_cation_site_A3": 31.93, "by_element": {"Al": {"coordination": 5.0, "bond_A": 1.938, "bader_charge_e": 2.6}, "Hf": {"coordination": 6.3, "bond_A": 2.116, "bader_charge_e": 2.72}, "W": {"coordination": 5.7, "bond_A": 1.936, "bader_charge_e": 3.12}, "O": {"coordination": 3.1, "bond_A": 2.084, "bader_charge_e": -1.36}}, "mean_anion_shifts_from_fluorite_A": {"tetragonal_along_a": 0.368, "polar_along_c": 0.617, "antipolar_along_c": 0.62}}, "gap_eV": {"r²SCAN+rVV10": 3.01, "HSE06": 4.09}}}}, "easiest_uniform_route": {"r²SCAN+rVV10": "with the layers changing roles or by the tetragonal structure (within 2 meV)", "PBEsol": "by the tetragonal structure or with the layers changing roles (within 2 meV)", "LDA": "by the tetragonal structure", "HSE06": "with the layers changing roles"}, "lowest_free_path_found": {"search": "PET-MAD relaxed 14 paths, towards 3 reversed states. The one that was kept, by its r²SCAN+rVV10 top, began as the route by the tetragonal structure, taken as a moving front. It has 2 high summits in PET-MAD, of which r²SCAN+rVV10 refined 1.", "barrier_meV_per_formula_unit": {"r²SCAN+rVV10": 38.9, "PBEsol": 38.2, "LDA": 42.0}, "r²SCAN+rVV10": {"barrier_eV_per_cell": 1.24, "barrier_over_the_lowest_uniform_one": 0.88, "rows_of_oxygen_at_the_top": {"under a fifth of the way": 0, "on their way": 6, "over four fifths of the way": 2}}, "top": {"r²SCAN+rVV10": {"a_b_c_A": [5.24, 5.028, 5.032], "volume_per_cation_site_A3": 33.14, "by_element": {"Al": {"coordination": 4.3, "bond_A": 1.847, "bader_charge_e": 2.59}, "Hf": {"coordination": 6.3, "bond_A": 2.114, "bader_charge_e": 2.73}, "W": {"coordination": 5.1, "bond_A": 1.901, "bader_charge_e": 3.12}, "O": {"coordination": 3.0, "bond_A": 2.082, "bader_charge_e": -1.37}}, "mean_anion_shifts_from_fluorite_A": {"tetragonal_along_a": 0.354, "polar_along_c": -0.116, "antipolar_along_c": -0.11}}, "gap_eV": {"r²SCAN+rVV10": 3.26, "HSE06": 4.34}}}, "changes": {"from": "HfO2, stress-free", "the barrier to uniform reversal by the tetragonal structure, in meV per formula unit": {"r²SCAN+rVV10": -39.5, "r²SCAN": -44.9, "PBEsol": -32.6, "LDA": -29.3, "HSE06": -44.3, "methods_agree_on_the_sign": "yes"}, "the barrier to uniform reversal with the layers changing roles, in meV per formula unit": {"HSE06": -40.3, "methods_agree_on_the_sign": "yes"}, "the barrier to uniform reversal across the cation planes, in meV per formula unit": {"r²SCAN+rVV10": -1.8, "r²SCAN": -7.0, "PBEsol": -6.4, "LDA": -7.2, "HSE06": -4.5, "methods_agree_on_the_sign": "too close to tell"}, "the barrier on the lowest free path found, in meV per formula unit": {"methods_agree_on_the_sign": "yes", "note": "The two paths lead to different reversed states, by different routes, which the methods can rank differently."}, "the polarisation that reverses by the tetragonal structure, in μC/cm²": {"r²SCAN+rVV10": -5.2, "r²SCAN": -6.7, "PBEsol": -5.1, "LDA": -4.3, "methods_agree_on_the_sign": "yes"}, "the polarisation that reverses across the cation planes, in μC/cm²": {"r²SCAN+rVV10": 8.8, "r²SCAN": 10.4, "PBEsol": 6.5, "LDA": 5.4, "methods_agree_on_the_sign": "yes"}}, "r²SCAN+rVV10_structure_at_the_top_with_the_layers_changing_roles": {"cell_A": [[10.973, 0.0, 0.0], [0.0, 9.905, 0.0], [0.0, 0.0, 10.178]], "fractional_positions": {"Al": "0.0347 0.9991 0.0148; 0.5353 0.4991 0.5171", "Hf": "0.0280 0.0058 0.5090; 0.9761 0.2358 0.2474; 0.9766 0.2393 0.7632; 0.0212 0.5072 0.0046; 0.0095 0.4989 0.5183; 0.9732 0.7577 0.2618; 0.9752 0.7591 0.7721; 0.2254 0.0058 0.2550; 0.2214 0.0005 0.7687; 0.2764 0.2499 0.0113; 0.2779 0.2492 0.5167; 0.2255 0.5045 0.7585; 0.2812 0.7465 0.0045; 0.2741 0.7475 0.5158; 0.5156 0.0043 0.0142; 0.5217 0.0038 0.5093; 0.4783 0.2592 0.2782; 0.4791 0.2542 0.7599; 0.5311 0.5086 0.0058; 0.4784 0.7440 0.2614; 0.4808 0.7349 0.7476; 0.7234 0.0035 0.2570; 0.7182 0.0046 0.7651; 0.7740 0.2465 0.0102; 0.7754 0.2439 0.5071; 0.7194 0.4998 0.2686; 0.7304 0.5071 0.7532; 0.7771 0.7504 0.0106; 0.7721 0.7523 0.5153", "W": "0.2089 0.5027 0.2669", "O": "0.1560 0.1328 0.1128; 0.0936 0.1294 0.3640; 0.1608 0.1258 0.6182; 0.0752 0.1078 0.8675; 0.0723 0.3999 0.1755; 0.1753 0.3967 0.4171; 0.0755 0.3892 0.6715; 0.1748 0.3946 0.9233; 0.1710 0.6182 0.1242; 0.0745 0.6108 0.3588; 0.1573 0.6208 0.6093; 0.1004 0.6359 0.8712; 0.0694 0.9021 0.1711; 0.1741 0.8878 0.4165; 0.0774 0.8899 0.6703; 0.1743 0.8955 0.9342; 0.4087 0.1386 0.1222; 0.3410 0.1283 0.3672; 0.4100 0.1259 0.6158; 0.3340 0.1271 0.8678; 0.3123 0.3778 0.1918; 0.4298 0.3656 0.4422; 0.3209 0.3515 0.6856; 0.4286 0.3563 0.9330; 0.4196 0.6317 0.1085; 0.3137 0.6226 0.3463; 0.4131 0.6158 0.5987; 0.3503 0.6162 0.8620; 0.3256 0.8595 0.1695; 0.4224 0.8526 0.4253; 0.3218 0.8499 0.6790; 0.4261 0.8547 0.9176; 0.6593 0.1247 0.1123; 0.5931 0.1302 0.3669; 0.6566 0.1294 0.6163; 0.5799 0.1230 0.8663; 0.5711 0.3932 0.1711; 0.6698 0.3919 0.4321; 0.5707 0.4044 0.6752; 0.6791 0.3955 0.9178; 0.6656 0.6260 0.1179; 0.5680 0.6055 0.3662; 0.6524 0.6278 0.6094; 0.6023 0.6358 0.8641; 0.5707 0.8947 0.1765; 0.6711 0.8925 0.4217; 0.5718 0.8930 0.6706; 0.6743 0.8988 0.9317; 0.9162 0.1168 0.0978; 0.8433 0.1205 0.3589; 0.9112 0.1232 0.6109; 0.8255 0.1408 0.8503; 0.8229 0.3540 0.1768; 0.9260 0.3529 0.4175; 0.8296 0.3622 0.6648; 0.9282 0.3567 0.9249; 0.9196 0.6329 0.1131; 0.8298 0.6294 0.3655; 0.9045 0.6275 0.6212; 0.8495 0.6223 0.8694; 0.8196 0.8528 0.1805; 0.9245 0.8581 0.4306; 0.8217 0.8579 0.6829; 0.9304 0.8696 0.9329"}}, "run_times": ["tighter r²SCAN+rVV10 relaxations of the phases in our DFT code, 15 runs (96 atoms): 65 to 198 s each on 8 vCPUs (AMD EPYC 9755, Intel Xeon Platinum 8124M).", "one route's r²SCAN+rVV10 relaxations and elastic bands in our DFT code, with starts and steps from PET-MAD, 4 runs (96 atoms): 1,039 to 1,885 s each on 8 vCPUs (AMD EPYC 9755, Intel Xeon 6975P-C).", "a search for paths with PET-MAD, and its r²SCAN+rVV10 saddles in our DFT code, 2 runs (96 atoms): 902 to 1,372 s each on 16 vCPUs (Intel Xeon 6975P-C).", "r²SCAN+rVV10 single points in our DFT code, with a search for lower electronic states and Bader charges (96 atoms): 2,128 s on 8 vCPUs (AMD EPYC 9755).", "the phases, bands and saddle relaxed again in r²SCAN, in our DFT code, with steps from PET-MAD (96 atoms): 3,143 s on 8 vCPUs (AMD EPYC 9755).", "tighter r²SCAN relaxations of the phases in our DFT code (96 atoms): 381 s on 8 vCPUs (AMD EPYC 9755).", "r²SCAN single points in our DFT code, with a search for lower electronic states (96 atoms): 991 s on 8 vCPUs (AMD EPYC 9755).", "the phases, bands and saddle relaxed again in PBEsol, in our DFT code, with steps from PET-MAD (96 atoms): 2,082 s on 8 vCPUs (AMD EPYC 9755).", "tighter PBEsol relaxations of the phases in our DFT code (96 atoms): 312 s on 8 vCPUs (AMD EPYC 9755).", "PBEsol single points in our DFT code, with a search for lower electronic states (96 atoms): 245 s on 8 vCPUs (AMD EPYC 9755).", "the phases, bands and saddle relaxed again in LDA, in our DFT code, with steps from PET-MAD (96 atoms): 2,301 s on 8 vCPUs (Intel Xeon 6975P-C).", "tighter LDA relaxations of the phases in our DFT code (96 atoms): 299 s on 8 vCPUs (AMD EPYC 9755).", "LDA single points in our DFT code, with a search for lower electronic states (96 atoms): 226 s on 8 vCPUs (AMD EPYC 9755).", "HSE06 single points in our DFT code, with a search for lower electronic states, 3 runs (96 atoms): 17 to 102 s each on one H100.", "r²SCAN+rVV10 single points in our DFT code, with a search for lower electronic states and Berry phases (96 atoms): 2,487 s on 8 vCPUs (AMD EPYC 9755).", "r²SCAN single points in our DFT code, with a search for lower electronic states and Berry phases (96 atoms): 3,131 s on 8 vCPUs (AMD EPYC 9755).", "PBEsol single points in our DFT code, with a search for lower electronic states and Berry phases (96 atoms): 650 s on 8 vCPUs (AMD EPYC 9755).", "LDA single points in our DFT code, with a search for lower electronic states and Berry phases (96 atoms): 926 s on 8 vCPUs (AMD EPYC 9755).", "r²SCAN+rVV10 single points in our DFT code, with a search for lower electronic states, 2 runs (96 atoms): 353 to 483 s each on 8 vCPUs (AMD EPYC 9755)."]}